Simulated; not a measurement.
{"formula": "H9Si3N", "space_group": "P-1", "property": "spin–orbit splittings at the band edges", "method": {"name": "r²SCAN with spin–orbit coupling", "program": "dft", "known_error": "In our tests on 11 semiconductors with no atom heavier than tellurium, r²SCAN's split-off energies were typically 5% under the measured ones (in Carrier and Wei, arXiv:cond-mat/0403409), while its gaps are usually too narrow, and its spin splittings have had only one test against measurement (Sakano et al., arXiv:1205.3005)."}, "notes": ["The bands, and so the gap, were made self-consistent with spin–orbit coupling, with no atom moved.", "The crystal has an inversion, which with time reversal keeps every level twofold, so no band's spins are split.", "Coordinates of k are in the reciprocal axes of the conventional cell.", "The remaining notes are on the crystal's structure and ground state.", "In a crystal of molecules, the gap in r²SCAN+rVV10 was typically 35 to 45% narrower than by G₀W₀ in our tests."], "values": {"r²SCAN_gap_without_the_coupling_eV": 4.43, "r²SCAN_gap_with_the_coupling_eV": 4.43, "valence_top_at": "zone-boundary point k = (0.5, −0.5, 0)", "conduction_bottom_at": "Γ", "valence_spin_splitting_meV": 0, "valence_spin_splitting_coefficient_α_eV_Å": 0, "conduction_spin_splitting_meV": 0, "conduction_spin_splitting_coefficient_α_eV_Å": 0}, "structure": {"cell": {"a": 6.681, "b": 6.782, "c": 7.748, "alpha": 93.28, "beta": 99.69, "gamma": 119.57}, "sites": [["N", "2i", -0.0008, 0.0148, 0.2515], ["H", "2i", 0.1306, 0.6804, 0.7465], ["H", "2i", 0.2241, 0.4211, 0.148], ["H", "2i", 0.1916, 0.7932, 0.4151], ["H", "2i", 0.1823, 0.7955, 0.1047], ["H", "2i", 0.2367, 0.4231, 0.46], ["H", "2i", 0.3102, 0.4221, 0.8103], ["H", "2i", 0.4153, 0.1765, 0.6573], ["H", "2i", 0.4257, 0.1822, 0.9689], ["H", "2i", 0.4464, 0.148, 0.3151], ["Si", "2i", 0.086, 0.3037, 0.28], ["Si", "2i", 0.2107, 0.9346, 0.2719], ["Si", "2i", 0.2976, 0.1969, 0.7985]], "relaxed_in": "r²SCAN+rVV10", "starting_structure": "a measured one from the Crystallography Open Database"}, "ground_state": {"method": "r²SCAN+rVV10", "program": "dft", "energy_above_hull_meV_per_atom": 28, "magnetic_order": "none"}, "notes_on_the_results": {"notes": ["Without the coupling, neither edge is a threefold level that lies clear of the other bands, so no split-off energy is given.", "The remaining notes are on the crystal's structure and ground state.", "Its volume ends 9% smaller than in the measured structure from which it began. The calculation leaves out thermal and zero-point expansion."]}, "run_times": {"this_property": ["r²SCAN single point, 2 runs (26 atoms): 6 s (48 k-points) and 7 s (144 k-points) on 16 vCPUs (AMD EPYC).", "r²SCAN single point with band energies, 2 runs (26 atoms, 48 k-points): 4 s (bands at 14 k-points) and 9 s (bands at 125 k-points) on 16 vCPUs (AMD EPYC).", "r²SCAN+SOC single point with band energies (26 atoms, 48 k-points, with a search for the band edges over many further k-points): 11 s on 16 vCPUs (AMD EPYC).", "Together these used 9.9 vCPU-minutes."]}}